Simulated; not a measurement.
{"formula": "Sr3CoON2", "space_group": "P4/mmm", "property": "Bader charges", "method": {"name": "r²SCAN, with Bader's analysis of the density", "program": "our DFT code", "known_error": "In our tests on over 100 crystals, our DFT code's and VASP's mean charges of an element differed by 0.01 e in the median, and by about 0.3 e at most, in perchlorates, where our DFT code's match a calculation with all the electrons."}, "notes": ["Sites are numbered by element in the order of the structure's list, and are given only where an element's atoms differ by 0.05 e or more.", "A Bader charge is not an oxidation state: in a salt it's usually smaller, and in an alloy it also counts how the atoms share the space.", "Our own script averages the atoms' charges, and gives any maximum of the density on a bond between two like atoms of a non-metal or metalloid to those atoms.", "The remaining notes are on the crystal's structure and ground state.", "r²SCAN can choose the wrong magnetic order, or give one to a crystal that really has none."], "caution": "The crystal's structure or ground state is in some doubt; see the notes after the results.", "structure": {"cell": {"a": 3.778, "c": 8.894}, "sites": [["Sr", "1a", 0, 0, 0], ["Sr", "2h", 0.5, 0.5, 0.2824], ["Co", "1b", 0, 0, 0.5], ["O", "1c", 0.5, 0.5, 0], ["N", "2g", 0, 0, 0.3006]], "relaxed_in": "r²SCAN", "starting_structure": "a calculated one, made by putting other elements into a structure from the Materials Project or the Crystallography Open Database and relaxing it with the learned potential PET-OMat"}, "values": {"mean_charges_e": {"Sr": 1.48, "Co": 0.41, "O": -1.53, "N": -1.66}, "charges_of_unlike_sites_e": {"Sr1": 1.52, "Sr2": 1.46}, "mean_basin_volumes_Å3": {"Sr": 17.8, "Co": 19.6, "O": 18.2, "N": 17.8}}, "ground_state": {"method": "r²SCAN", "program": "our DFT code", "energy_above_hull_meV_per_atom": 8, "magnetic_order": "antiferromagnetic"}, "notes_on_the_results": {"notes": ["The remaining notes are on the crystal's structure and ground state.", "Without a U, the gap in r²SCAN of a compound with moments on an open d shell can be several times too narrow."]}, "run_times": {"this_property": ["Our DFT code, r²SCAN single point with Bader charges (14 atoms, 400 k-points, spin-polarised): 31 s on 16 vCPUs (AMD EPYC)."]}}